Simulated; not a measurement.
{"formula": "Li2AcReN4", "space_group": "Pmn2_1", "property": "band gap", "method": {"name": "HSE06, without phonons or spin–orbit coupling, but for the values that name the coupling", "program": "dft", "known_error": "In our tests on 150 semiconductors to which it gave 1 to 4 eV, HSE06 missed the measured gap by 0.3 eV on average, and was up to about 1 eV too narrow in ionic ones."}, "notes": ["HSE06's band edges were sought on its k-mesh, at points where the ground state's bands lie at or near their edges, and where its own levels pointed to a narrower gap. So a place that symmetry doesn't fix is usually taken from those bands, and is only rough.", "The change that spin–orbit coupling makes to the gap is from HSE06 made self-consistent with it.", "Coordinates of k are in the reciprocal axes of the conventional cell."], "structure": {"cell": {"a": 7.808, "b": 5.278, "c": 5.324}, "sites": [["Li", "4b", 0.2438, 0.2024, 0], ["Ac", "2a", 0, 0.2336, 0.497], ["Re", "2a", 0, 0.7059, 0.0062], ["N", "2a", 0, 0.3632, 0.9696], ["N", "2a", 0, 0.7485, 0.3448], ["N", "4b", 0.1887, 0.8445, 0.8638]], "relaxed_in": "r²SCAN", "starting_structure": "a calculated one from the Alexandria database"}, "values": {"band_gap_eV": 3.51, "gap_type": "indirect", "valence_top_at": "zone-boundary point k = (0, 0.5, 0)", "conduction_bottom_at": "near k = (0.08, 0.5, 0.4)", "least_direct_gap_eV": 3.6, "least_direct_gap_at": "near k = (0, 0.5, 0.33)", "band_gap_with_spin_orbit_eV": 3.49, "least_direct_gap_with_spin_orbit_eV": 3.59}, "ground_state": {"method": "r²SCAN", "program": "dft", "energy_above_hull_meV_per_atom": 0, "band_gap_eV": 2.83, "band_gap_with_spin_orbit_eV": 2.81, "magnetic_order": "none"}, "run_times": {"this_property": ["HSE06 single point with band energies, 2 runs (16 atoms): 16 s (24 k-points, bands at 1 k-point) and 33 s (54 k-points, bands at 8 k-points) on 16 vCPUs (AMD EPYC).", "HSE06+SOC single point with band energies (16 atoms, 24 k-points, bands at 1 k-point): 8.2 min on 32 vCPUs (AMD EPYC).", "Together these used 4.6 vCPU-hours."]}}